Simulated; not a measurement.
{"formula": "Cs3Cd2SnF9", "space_group": "P-3m1", "property": "refractive index and optical absorption", "method": {"name": "r²SCAN by independent particles, moved to HSE06's gap, without excitons, local fields, phonons or spin–orbit coupling", "program": "dft", "known_error": "In our tests on 54 crystals with direct gaps over 1.2 eV, it missed the refractive index measured below the gap by 3% on average, while Abbe numbers were about a quarter too high, and absorption near the edge was often only half the measured."}, "notes": ["The onsets share the error of HSE06's gap. In our tests on 31 oxides and halides of Zn, Cd, Ga, In, Ge, Sn or Sb, HSE06's gap was nearly always narrower than the measured one, by 0.55 eV on average.", "The remaining notes are on the crystal's structure and ground state.", "The gap of a halide in r²SCAN is typically 25 to 35% too narrow, by our tests."], "structure": {"cell": {"a": 6.445, "c": 7.91}, "sites": [["Cs", "1a", 0, 0, 0], ["Cs", "2d", "1/3", "2/3", 0.3297], ["Cd", "2d", "1/3", "2/3", 0.8412], ["Sn", "1b", 0, 0, 0.5], ["F", "3e", 0.5, 0, 0], ["F", "6i", 0.1716, 0.8284, 0.6749]], "relaxed_in": "r²SCAN", "starting_structure": "a calculated one from the Alexandria database"}, "values": {"refractive_index_at_long_wavelengths": 1.66, "electronic_permittivity": 2.77, "refractive_index_at_589_nm": 1.7, "refractive_index_at_589_nm_by_polarisation": {"across c": 1.69, "along c": 1.7}, "birefringence_at_long_wavelengths": 0.003, "birefringence_at_589_nm": 0.003, "abbe_number": 28, "onset_of_direct_absorption_at_1_per_μm_eV": 4.58, "onset_above_band_gap_eV": 0.89, "onset_of_direct_absorption_at_10_per_μm_eV": 4.63, "direct_absorption_at_589_nm_per_μm": 0, "efficiency_of_an_ideal_solar_cell_0.5_μm_thick_by_direct_absorption_percent": 0.0}, "ground_state": {"method": "r²SCAN", "program": "dft", "energy_above_hull_meV_per_atom": 44, "magnetic_order": "none"}, "notes_on_the_results": {"notes": ["Every transition is moved up by 0.84 eV, which makes the least direct gap 4.58 eV, as in HSE06. The band gap in HSE06 is 3.70 eV, and without phonons nothing is absorbed between the two.", "The transition across r²SCAN's least direct gap, at A, is allowed: its Kane energy 2|p|²/m is 2.49 eV, as a mean over polarisations (0.00 across c and 7.5 along c).", "The polarisations' onsets lie close together: their spread, from where one reaches 1 per μm to where all do, is 0.03 eV.", "Up to 12 eV, the mean ε₂, smoothed by 0.1 eV, has peaks of 3.8 at 4.8 eV, 1.7 at 6.2 eV, 1.6 at 7.9 eV and 1.7 at 8.5 eV."]}, "run_times": {"this_property": ["HSE06 single point with band energies (15 atoms, 36 k-points, bands at 4 k-points): 15 s on 16 vCPUs (AMD EPYC).", "r²SCAN single point with independent-particle optics (15 atoms, 72 k-points, 128 bands, k·p interpolation between the k-points): 78 s on 4 vCPUs (Intel Xeon).", "r²SCAN single point with independent-particle optics (15 atoms, 72 k-points, 1 k-point for the optics, 30 empty bands): 31 s on 4 vCPUs (Intel Xeon).", "Together these used 11 vCPU-minutes."]}}